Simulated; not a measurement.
{"formula": "V2Fe5SiB2", "space_group": "P4/mbm", "property": "magnetic ground state among collinear orders", "method": {"name": "r²SCAN", "program": "dft", "known_error": "On metals of V to Ni other than oxides and halides in our tests, it told rightly whether a magnet has a net moment or is an antiferromagnet in 82 of 96, made strong magnets' net moments 14% too large on average, and gave moments to 13 of 22 that have no magnetic order. Its competing phases and elements may have used any of our builds. Put on one zero, their energies agreed within 0.13 meV per atom in nine of ten, but about one magnetic run in fifty ended in another state."}, "notes": ["The moments are spins alone, and a site's is that within a sphere whose radius is about 0.4 of its atom's shortest bond.", "A label such as Fe2 counts that element's sites, in the structure's order.", "r²SCAN puts the magnetic metals Cr, Fe and Co too low in energy beside many of their compounds, so one that has been made can seem unstable, most of all where that element is among its competing phases.", "Plain r²SCAN's moments in the antiferromagnetic metals that we tested were about right where the measured ones are large, but 1 to 2 μB too high where those are about 2 μB or less. Plain r²SCAN also gives moments, small or large, to many metals that have no magnetic order."], "caution": "Some of these results are doubtful; see the notes after them.", "values": {"magnetic_order": "antiferromagnetic", "kind_of_order_is_decided_in_this_method": false, "net_moment_μB_per_formula_unit": 0.0, "site_moments_μB": {"V": [0.25, -0.25], "Fe2": [0.06, -0.06, 0.02, -0.02]}, "list_of_orders": [{"order": "the ground state's order (spins opposed in all of the V–V pairs at 4.16 Å)", "energy_meV_per_magnetic_atom": -1.6}, {"order": "no moments", "energy_meV_per_magnetic_atom": 0}]}, "structure": {"cell": {"a": 8.4, "c": 2.743}, "sites": [["V", "4g", 0.1755, 0.6755, 0], ["Fe", "2c", 0, 0.5, 0.5], ["Fe", "8j", 0.0693, 0.2126, 0.5], ["Si", "2a", 0, 0, 0], ["B", "4g", 0.376, 0.876, 0]], "relaxed_in": "r²SCAN", "starting_structure": "a calculated one from the Alexandria database"}, "ground_state": {"method": "r²SCAN", "program": "dft", "energy_above_hull_meV_per_atom": 184}, "notes_on_the_results": {"notes": ["By their coarse meshes of k-points, the list's energies can be several meV off.", "The magnetic order is undecided, since the lowest states are too close to rank with confidence. The values are for one of them. Spins are parallel out to 2.74 Å, and opposed in all of the V–V pairs at 4.17 Å and in half at 4.38 Å. The spins form alternating (100) layers, 1.2 to 2.9 Å apart. DFT often gives a metal weak moments that the real one lacks, so this one's may not be real.", "This is the lowest state found from 16 collinear starts. The list's distances and energies, per V, are from rougher runs with fewer k-points, on the structure relaxed from parallel spins. With the two compared states relaxed and with the full k-points, this state lies 2.7 meV per V below the state without moments."]}}